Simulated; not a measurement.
{"subject": "A step of wet etching: the Si–O bond of Si(OSiH₃)₃–OH, attacked in water by H₂F₃⁻, with 3 further water molecules", "context": "The cluster is a free molecule that stands for one site of SiO₂, with no lattice to hold it. The etchant is met in concentrated HF. Clusters and etchants are crossed systematically, so this needn't be a workable etch, and one step's rate isn't a film's etch rate.", "cluster_smiles": "[SiH3]O[Si:1](O[SiH3])(O[SiH3])[OH:2]", "etchant_smiles": "[F-:3].F.F", "numbered_atoms": "1 is the centre, 2 leaves it, and 3 or an atom like it attacks. Protons on N, O, S and halogens are free to move, so the names are of the starting forms.", "total_charge": -1, "method": {"search": "A learned potential (OrbMol-v2), with a correction for the solvent that we fitted to DFT, searched at random for the complexes, intermediates and saddles, with protons passing directly or by way of the other molecules. It kept only paths on which the named etchant breaks the named bond, though a water may bind the centre too, and which leave the cluster's other bonds whole. So an attack by another of the molecules, on another bond or on a capping group may be faster. Most of that search ran on a quicker network that we taught to copy the potential, which then refined the lowest. All structures are closed shells, so no path by way of radicals, or of the solid's own electrons and holes, was searched.", "structures_and_vibrations": "B3LYP-D4 in PySCF, in a C-PCM continuum of water with SMD's radii (but at least 2 Å for metals), then converged the lowest candidates, followed each saddle downhill to both its ends by relaxations in short steps, and gave the vibrations, by differences of its forces. Its basis is def2-SVP on H to F, and def2-TZVP on heavier atoms without the main groups' f functions, with diffuse functions on N, chalcogens and halogens. Every structure, vibration and energy here is from DFT or beyond. ", "energies": "Final energies are single points by PySCF, in the def2-TZVPD basis with density fitting, in SMD's continuum of water at 25 °C, with SMD18's radii for Br and I and at least 2 Å for each metal. Elements past Kr have def2's scalar-relativistic core potentials, and there is no other relativity, no spin–orbit coupling and no counterpoise correction. The second continuum is C-PCM, with 1.2 times the van der Waals radii (1.32 Å for H, and at least 2.4 Å for metals) and no surface tensions. The values in a vacuum are on the same structures. There most ions with two or more negative charges don't bind their last electrons, which only the basis holds in. CCSD(T) is a composite estimate of its basis limit in a vacuum, with ωB97M-V's solvation energy added: Hartree–Fock in quadruple zeta, MP2's correlation extrapolated from triple and quadruple zeta (both by PySCF), and Psi4's DLPNO-CCSD(T) less its local MP2 in triple zeta, with its normal cut-offs, but for a tight one on pairs and looser ones on triples. The bases are jun-cc-pV(n+d)Z for H, B to F and Al to Cl, cc-pwCVnZ for the d block, and aug-cc-pwCVnZ less its highest diffuse shell for the heavier p block, with core potentials from Cu on. The d block's outer cores and the heavier p block's d shells are correlated, and other cores are frozen. On 14 small reactions of ours, the local approximation was 0.014 eV (0.6% of their mean size) from canonical CCSD(T) on average, and at most 0.04 eV (3%), and bound every complex a little too weakly.", "charges_and_bond_orders": "Charges, Wiberg's bond orders (both in intrinsic atomic orbitals) and frontier levels are ωB97M-V's in SMD. Atoms are numbered by their lines in that point's own structure, and angles are in degrees.", "free_energies": "A free energy adds to each method's energy the zero-point and thermal terms of a rigid rotor and harmonic oscillator, with Grimme's free-rotor entropy for soft modes, at 1 mol/L. Each state is the lowest arrangement that was found for it, with no symmetry number or entropy of conformers, so values are for one bond. Changes of conformer and of hydrogen bonds, the moves of protons away from an intermediate's centre or within the reactants' and products' complexes, and a metal's uptake of water are all taken to be fast.", "barriers_and_rates": "The barrier is the largest rise in free energy along the path, from the separate reactants, their complex, or any intermediate that is reached before that rise's top. B3LYP-D4, with estimated thermal terms, judges which minima off the path are so reached. But where such a minimum seemed deep enough to raise the barrier, and its way in lay within about 30 kJ/mol of that top, ωB97M-V at 25 °C settles it for all methods. Every method's barrier is along the path that is lowest by ωB97M-V, which needn't be its own lowest. Rates are Eyring's, with no tunnelling or recrossing. The continuum is that of pure water at 25 °C at every temperature, which is a rough stand-in for a hot or concentrated bath, and its own entropy is counted in the energy. Bringing molecules together costs a gas's entropy here, so a barrier from the separate reactants probably grows too fast with temperature, by roughly 15 kJ/mol in 100 K, and these rates give no reliable activation energy."}, "known_errors": "These calculations missed their check against measurements, in every method. On 31 measured rates of molecules in water, ωB97M-V's barriers are 13 kJ/mol (17%) off on average, which is over a hundredfold in rate. It orders 49 of 53 clearly different pairs of molecules' rates rightly, but its differences are about as far off as the measured ones are large. Against 19 etch rates of Si, Ge and their compounds, each taken as one site's barrier, it's 27 kJ/mol (30%) off, and orders only 16 of 21 clear pairs rightly, so it doesn't predict selectivities. Its 22 activation energies are 30 kJ/mol (51%) too low on average. No molecule tested an oxidation, fluoride's attack on Si, or any bond of Si or Ge but Si–O, and nothing tested HfO₂, ZrO₂, a low-k film or any III–V compound but AlN. For Si–O bonds, ωB97M-V's barriers are 13 kJ/mol (19%) too high on average for four methylsiloxanes with H₃O⁺ and OH⁻, but 30 (30%) too low against six etch rates of silica. In our own tests, three new searches in place of the one, with an earlier and less thorough way of following them up, moved 102 barriers by 4 kJ/mol (6%) on average, 13 of them by over 10, and by at most 26. Converging and vibrating the structures again in a triple-zeta basis on every atom moved 21 smaller cases' barriers by 1.2 kJ/mol (1.4%) on average, and by at most 4. The forces leave out the grid's response. Adding it, on a finer grid, moved 34 structures' free energies by 0.3 kJ/mol on average (0.4% of a typical barrier), and by at most 3.", "separate_reactants": {"about": "The zero of every level is the cluster alone at 1 mol/L, and the etchant together with its waters at 1 mol/L, each in the continuum.", "cluster": {"centre": "Si2", "centre's_charge": 1.96, "centre's_neighbours": [{"atoms": "Si2–O1", "group": "OH, which leaves", "length_ang": 1.63, "bond_order": 0.76, "charge": -0.91, "hydrogen_bonds_accepted": 0}, {"atoms": "Si2–O3", "group": "O(Si)", "length_ang": 1.622, "bond_order": 0.72, "charge": -1.02, "hydrogen_bonds_accepted": 0, "angle_from_the_leaving_atom": 111}, {"atoms": "Si2–O5", "group": "O(Si)", "length_ang": 1.616, "bond_order": 0.73, "charge": -1.02, "hydrogen_bonds_accepted": 0, "angle_from_the_leaving_atom": 106}, {"atoms": "Si2–O7", "group": "O(Si)", "length_ang": 1.622, "bond_order": 0.72, "charge": -1.02, "hydrogen_bonds_accepted": 0, "angle_from_the_leaving_atom": 111}], "highest_filled_eV": -11.045, "lowest_empty_eV": 0.694}, "etchant_with_its_waters": {"molecules": "HF₂⁻ + HF + 3 H₂O", "highest_filled_eV": -11.493}}, "mechanism": "associative: the centre takes a new group, and the bond breaks afterwards", "lowest_path_found": [{"point": "the reactants' complex", "molecules": "Si₄H₁₀O₄ + HF₂⁻ + HF + 3 H₂O", "free_energy_at_25_C_kJ_per_mol": {"ωB97M-V": 25.2, "PBE0-D3(BJ)": 25.7, "r²SCAN-D4": 20.5, "LC-ωPBE-D3(BJ)": 27.5, "ωB97M-V in C-PCM": 27.7}, "energy_without_thermal_terms_by_ωB97M-V_kJ_per_mol": -37.8, "centre": "Si3", "centre's_charge": 1.94, "centre's_neighbours": [{"atoms": "Si3–O8", "group": "OH, which leaves", "length_ang": 1.625, "bond_order": 0.76, "charge": -0.91, "hydrogen_bonds_accepted": 1}, {"atoms": "Si3–O2", "group": "O(Si)", "length_ang": 1.626, "bond_order": 0.72, "charge": -1.01, "hydrogen_bonds_accepted": 0, "angle_from_the_leaving_atom": 109}, {"atoms": "Si3–O4", "group": "O(Si)", "length_ang": 1.621, "bond_order": 0.72, "charge": -1.01, "hydrogen_bonds_accepted": 0, "angle_from_the_leaving_atom": 109}, {"atoms": "Si3–O6", "group": "O(Si)", "length_ang": 1.616, "bond_order": 0.73, "charge": -1.01, "hydrogen_bonds_accepted": 0, "angle_from_the_leaving_atom": 110}]}, {"point": "saddle 1", "what": "Between the two ends of its descents, Si3–F11 forms and H26 moves from F9 to O8.", "unstable_mode_per_cm": "173i", "that_mode_mostly_changes": ["Si3–F11", "F9–H26", "O8–H26"], "free_energy_at_25_C_kJ_per_mol": {"ωB97M-V": 48.4, "PBE0-D3(BJ)": 62.0, "r²SCAN-D4": 47.7, "LC-ωPBE-D3(BJ)": 58.4, "ωB97M-V in C-PCM": 59.0}, "energy_without_thermal_terms_by_ωB97M-V_kJ_per_mol": -18.6, "centre": "Si3", "centre's_charge": 1.91, "centre's_neighbours": [{"atoms": "Si3–O8", "group": "OH₂, which leaves", "length_ang": 1.717, "bond_order": 0.57, "charge": -0.79, "hydrogen_bonds_accepted": 0}, {"atoms": "Si3–O2", "group": "O(Si)", "length_ang": 1.628, "bond_order": 0.73, "charge": -1.01, "hydrogen_bonds_accepted": 0, "angle_from_the_leaving_atom": 98}, {"atoms": "Si3–O4", "group": "O(Si)", "length_ang": 1.626, "bond_order": 0.73, "charge": -1.01, "hydrogen_bonds_accepted": 0, "angle_from_the_leaving_atom": 96}, {"atoms": "Si3–O6", "group": "O(Si)", "length_ang": 1.632, "bond_order": 0.72, "charge": -1.01, "hydrogen_bonds_accepted": 0, "angle_from_the_leaving_atom": 99}, {"atoms": "Si3–F11", "group": "F", "length_ang": 2.182, "bond_order": 0.2, "charge": -0.61, "hydrogen_bonds_accepted": 1, "angle_from_the_leaving_atom": 178}], "other_changing_bonds": [{"atoms": "O8–H26", "length_ang": 1.191, "bond_order": 0.43}, {"atoms": "F9–H26", "length_ang": 1.155, "bond_order": 0.39}]}, {"point": "intermediate 1", "what": "an adduct", "molecules": "Si₄H₁₁O₄F + HF₂⁻ + 3 H₂O", "free_energy_at_25_C_kJ_per_mol": {"ωB97M-V": 24.5, "PBE0-D3(BJ)": 35.5, "r²SCAN-D4": 20.3, "LC-ωPBE-D3(BJ)": 36.3, "ωB97M-V in C-PCM": 32.7}, "energy_without_thermal_terms_by_ωB97M-V_kJ_per_mol": -61.3, "centre": "Si3", "centre's_charge": 1.91, "centre's_neighbours": [{"atoms": "Si3–O8", "group": "OH₂, which leaves", "length_ang": 1.848, "bond_order": 0.43, "charge": -0.72, "hydrogen_bonds_accepted": 0}, {"atoms": "Si3–O2", "group": "O(Si)", "length_ang": 1.65, "bond_order": 0.7, "charge": -1.02, "hydrogen_bonds_accepted": 0, "angle_from_the_leaving_atom": 87}, {"atoms": "Si3–O4", "group": "O(Si)", "length_ang": 1.668, "bond_order": 0.67, "charge": -1.0, "hydrogen_bonds_accepted": 1, "angle_from_the_leaving_atom": 91}, {"atoms": "Si3–O6", "group": "O(Si)", "length_ang": 1.652, "bond_order": 0.7, "charge": -1.02, "hydrogen_bonds_accepted": 0, "angle_from_the_leaving_atom": 87}, {"atoms": "Si3–F10", "group": "F", "length_ang": 1.732, "bond_order": 0.47, "charge": -0.61, "hydrogen_bonds_accepted": 0, "angle_from_the_leaving_atom": 178}]}, {"point": "saddle 2", "what": "Between the two ends of its descents, Si3–O8 breaks.", "unstable_mode_per_cm": "122i", "that_mode_mostly_changes": ["Si3–O8"], "free_energy_at_25_C_kJ_per_mol": {"ωB97M-V": 34.2, "PBE0-D3(BJ)": 48.7, "r²SCAN-D4": 34.0, "LC-ωPBE-D3(BJ)": 49.7, "ωB97M-V in C-PCM": 39.9}, "energy_without_thermal_terms_by_ωB97M-V_kJ_per_mol": -46.3, "centre": "Si3", "centre's_charge": 1.95, "centre's_neighbours": [{"atoms": "Si3–O8", "group": "OH₂, which leaves", "length_ang": 2.315, "bond_order": 0.2, "charge": -0.75, "hydrogen_bonds_accepted": 0}, {"atoms": "Si3–O2", "group": "O(Si)", "length_ang": 1.62, "bond_order": 0.75, "charge": -1.01, "hydrogen_bonds_accepted": 0, "angle_from_the_leaving_atom": 82}, {"atoms": "Si3–O4", "group": "O(Si)", "length_ang": 1.634, "bond_order": 0.7, "charge": -1.0, "hydrogen_bonds_accepted": 1, "angle_from_the_leaving_atom": 83}, {"atoms": "Si3–O6", "group": "O(Si)", "length_ang": 1.621, "bond_order": 0.73, "charge": -1.01, "hydrogen_bonds_accepted": 0, "angle_from_the_leaving_atom": 80}, {"atoms": "Si3–F10", "group": "F", "length_ang": 1.652, "bond_order": 0.56, "charge": -0.61, "hydrogen_bonds_accepted": 0, "angle_from_the_leaving_atom": 179}]}, {"point": "the products' complex", "molecules": "Si₄H₉O₃F₂⁻ + HF + 4 H₂O", "free_energy_at_25_C_kJ_per_mol": {"ωB97M-V": -2.2, "PBE0-D3(BJ)": 11.2, "r²SCAN-D4": -4.6, "LC-ωPBE-D3(BJ)": 11.4, "ωB97M-V in C-PCM": 8.7}, "energy_without_thermal_terms_by_ωB97M-V_kJ_per_mol": -88.8, "centre": "Si3", "centre's_charge": 1.93, "centre's_neighbours": [{"atoms": "Si3–O8", "group": "OH₂, which leaves", "length_ang": 3.726, "bond_order": 0, "charge": -0.71, "hydrogen_bonds_accepted": 1}, {"atoms": "Si3–O2", "group": "O(Si)", "length_ang": 1.678, "bond_order": 0.65, "charge": -1.0, "hydrogen_bonds_accepted": 1}, {"atoms": "Si3–O4", "group": "O(Si)", "length_ang": 1.66, "bond_order": 0.69, "charge": -1.02, "hydrogen_bonds_accepted": 0}, {"atoms": "Si3–O6", "group": "O(Si)", "length_ang": 1.673, "bond_order": 0.66, "charge": -1.0, "hydrogen_bonds_accepted": 1}, {"atoms": "Si3–F10", "group": "F", "length_ang": 1.764, "bond_order": 0.43, "charge": -0.62, "hydrogen_bonds_accepted": 0}, {"atoms": "Si3–F11", "group": "F", "length_ang": 1.689, "bond_order": 0.51, "charge": -0.64, "hydrogen_bonds_accepted": 0}]}], "barrier": {"at_25_C_kJ_per_mol": {"ωB97M-V": 48.4, "PBE0-D3(BJ)": 62.0, "r²SCAN-D4": 47.7, "LC-ωPBE-D3(BJ)": 58.4, "ωB97M-V in C-PCM": 59.0}, "range_over_the_methods_kJ_per_mol": 14.3, "that_range_as_percent_of_ωB97M-V's_barrier": 30, "by_ωB97M-V_it_runs": "from the separate reactants to saddle 1", "its_parts_by_ωB97M-V_kJ_per_mol": {"energy_in_a_vacuum": -46.2, "the_continuum": 27.6, "zero_point_energy": 7.9, "thermal_enthalpy": -0.1, "minus_T_times_entropy": 59.1}, "the_same_rise_by_the_structures'_B3LYP-D4_kJ_per_mol": 66.0}, "rates": [{"celsius": 25, "barrier_by_ωB97M-V_kJ_per_mol": 48.4, "log10_of_the_rate_per_second_with_1_mol_per_L_of_etchant": {"ωB97M-V": 4.3, "PBE0-D3(BJ)": 1.9, "r²SCAN-D4": 4.4, "LC-ωPBE-D3(BJ)": 2.6, "ωB97M-V in C-PCM": 2.5}, "log10_of_the_dilute_rate_constant_from_the_separate_reactants_by_ωB97M-V_L_per_mol_s": 4.3}, {"celsius": 80, "barrier_by_ωB97M-V_kJ_per_mol": 59.0, "log10_of_the_rate_per_second_with_1_mol_per_L_of_etchant": {"ωB97M-V": 4.1, "PBE0-D3(BJ)": 2.1, "r²SCAN-D4": 4.2, "LC-ωPBE-D3(BJ)": 2.7, "ωB97M-V in C-PCM": 2.6}}], "another_path": {"mechanism": "associative: the centre takes a new group, and the bond breaks afterwards", "points": ["the reactants' complex", {"point": "saddle 3", "what": "Between the two ends of its descents, Si3–F10 forms, H26 moves from F11 to F9 and H32 moves from F10 to O13.", "unstable_mode_per_cm": "152i", "that_mode_mostly_changes": ["Si3–F10", "F10–H32"], "free_energy_at_25_C_kJ_per_mol": {"ωB97M-V": 51.0, "PBE0-D3(BJ)": 59.1, "r²SCAN-D4": 42.5, "LC-ωPBE-D3(BJ)": 60.2, "ωB97M-V in C-PCM": 58.5}, "energy_without_thermal_terms_by_ωB97M-V_kJ_per_mol": -25.5, "centre": "Si3", "centre's_charge": 1.9, "centre's_neighbours": [{"atoms": "Si3–O8", "group": "OH, which leaves", "length_ang": 1.642, "bond_order": 0.74, "charge": -0.89, "hydrogen_bonds_accepted": 1}, {"atoms": "Si3–O2", "group": "O(Si)", "length_ang": 1.672, "bond_order": 0.64, "charge": -1.03, "hydrogen_bonds_accepted": 0, "angle_from_the_leaving_atom": 98}, {"atoms": "Si3–O4", "group": "O(Si)", "length_ang": 1.64, "bond_order": 0.7, "charge": -1.01, "hydrogen_bonds_accepted": 0, "angle_from_the_leaving_atom": 117}, {"atoms": "Si3–O6", "group": "O(Si)", "length_ang": 1.634, "bond_order": 0.72, "charge": -1.01, "hydrogen_bonds_accepted": 0, "angle_from_the_leaving_atom": 119}, {"atoms": "Si3–F10", "group": "F", "length_ang": 2.264, "bond_order": 0.18, "charge": -0.63, "hydrogen_bonds_accepted": 1, "angle_from_the_leaving_atom": 82}], "other_changing_bonds": [{"atoms": "F9–H26", "length_ang": 1.073, "bond_order": 0.48}, {"atoms": "F10–H32", "length_ang": 1.302, "bond_order": 0.28}, {"atoms": "F11–H26", "length_ang": 1.226, "bond_order": 0.34}, {"atoms": "O13–H32", "length_ang": 1.086, "bond_order": 0.56}]}, {"point": "intermediate 2", "what": "an adduct", "molecules": "Si₄H₁₀O₄F⁻ + 2 HF + 3 H₂O", "free_energy_at_25_C_kJ_per_mol": {"ωB97M-V": 29.6, "PBE0-D3(BJ)": 35.9, "r²SCAN-D4": 20.8, "LC-ωPBE-D3(BJ)": 39.6, "ωB97M-V in C-PCM": 35.9}, "energy_without_thermal_terms_by_ωB97M-V_kJ_per_mol": -52.9, "centre": "Si3", "centre's_charge": 1.89, "centre's_neighbours": [{"atoms": "Si3–O8", "group": "OH, which leaves", "length_ang": 1.689, "bond_order": 0.67, "charge": -0.87, "hydrogen_bonds_accepted": 1}, {"atoms": "Si3–O2", "group": "O(Si)", "length_ang": 1.669, "bond_order": 0.67, "charge": -1.01, "hydrogen_bonds_accepted": 0, "angle_from_the_leaving_atom": 122}, {"atoms": "Si3–O4", "group": "O(Si)", "length_ang": 1.683, "bond_order": 0.65, "charge": -1.0, "hydrogen_bonds_accepted": 1, "angle_from_the_leaving_atom": 118}, {"atoms": "Si3–O6", "group": "O(Si)", "length_ang": 1.74, "bond_order": 0.56, "charge": -1.04, "hydrogen_bonds_accepted": 0, "angle_from_the_leaving_atom": 92}, {"atoms": "Si3–F11", "group": "F", "length_ang": 1.758, "bond_order": 0.44, "charge": -0.61, "hydrogen_bonds_accepted": 1, "angle_from_the_leaving_atom": 86}]}, {"point": "saddle 4", "what": "Between the two ends of its descents, H26 moves from F9 to F11 and H31 moves from O14 to O8.", "unstable_mode_per_cm": "502i", "that_mode_mostly_changes": ["O14–H31", "O8–H31"], "free_energy_at_25_C_kJ_per_mol": {"ωB97M-V": 34.4, "PBE0-D3(BJ)": 38.2, "r²SCAN-D4": 23.1, "LC-ωPBE-D3(BJ)": 40.2, "ωB97M-V in C-PCM": 40.9}, "energy_without_thermal_terms_by_ωB97M-V_kJ_per_mol": -34.3, "centre": "Si3", "centre's_charge": 1.91, "centre's_neighbours": [{"atoms": "Si3–O8", "group": "OH₂, which leaves", "length_ang": 1.713, "bond_order": 0.6, "charge": -0.77, "hydrogen_bonds_accepted": 0}, {"atoms": "Si3–O2", "group": "O(Si)", "length_ang": 1.728, "bond_order": 0.57, "charge": -1.03, "hydrogen_bonds_accepted": 0, "angle_from_the_leaving_atom": 90}, {"atoms": "Si3–O4", "group": "O(Si)", "length_ang": 1.666, "bond_order": 0.68, "charge": -1.02, "hydrogen_bonds_accepted": 0, "angle_from_the_leaving_atom": 118}, {"atoms": "Si3–O6", "group": "O(Si)", "length_ang": 1.666, "bond_order": 0.67, "charge": -1.01, "hydrogen_bonds_accepted": 0, "angle_from_the_leaving_atom": 121}, {"atoms": "Si3–F10", "group": "F", "length_ang": 1.75, "bond_order": 0.46, "charge": -0.61, "hydrogen_bonds_accepted": 1, "angle_from_the_leaving_atom": 86}], "other_changing_bonds": [{"atoms": "O8–H31", "length_ang": 1.17, "bond_order": 0.45}, {"atoms": "F9–H26", "length_ang": 1.114, "bond_order": 0.43}, {"atoms": "F11–H26", "length_ang": 1.172, "bond_order": 0.38}, {"atoms": "O14–H31", "length_ang": 1.248, "bond_order": 0.39}]}, "intermediate 1", "saddle 2", "the products' complex"], "barrier_at_25_C_kJ_per_mol": {"ωB97M-V": 51.0, "PBE0-D3(BJ)": 59.1, "r²SCAN-D4": 42.5, "LC-ωPBE-D3(BJ)": 60.2, "ωB97M-V in C-PCM": 58.5}}, "net_reaction": {"about": "That bond's reaction with the neutral reagent, between separate molecules in the continuum with no explicit water, each at 1 mol/L but for water, which is pure. Against eight measured equilibria, ωB97M-V's net reactions are 28 kJ/mol (109%) too favourable for the four in which HF replaces a borate's OH, and 6 (47%) off on average for the rest. Against the NBS tables (Wagman et al., J. Phys. Chem. Ref. Data 11, Suppl. 2, 1982), ωB97M-V in SMD hydrates a lone HF 14 kJ/mol (43%) too weakly, and a water 4 kJ/mol (16%) too strongly, which by itself makes the side with HF too high.", "smiles": "F + O[Si](O[SiH3])(O[SiH3])O[SiH3] >> F[Si](O[SiH3])(O[SiH3])O[SiH3] + O", "free_energy_at_25_C_kJ_per_mol": {"ωB97M-V": -32.2, "PBE0-D3(BJ)": -30.5, "r²SCAN-D4": -34.5, "LC-ωPBE-D3(BJ)": -30.3, "CCSD(T)": -33.7, "ωB97M-V in C-PCM": -30.3}, "energy_without_thermal_terms_by_ωB97M-V_kJ_per_mol": -39.8}, "starts_in_the_search": 8635, "series": ["Si–OH, with OH or OSiH₃ on the centre, in which what changes is the number of OSiH₃ groups on the centre", "Si(OSiH₃)₃–OH with each etchant"], "structures_ang": {"the separate cluster": ["O -2.136 1.673 -0.412", "Si -0.853 0.694 -0.181", "O -0.679 -0.334 -1.424", "Si -0.400 -1.881 -1.924", "O -1.164 -0.119 1.180", "Si -0.639 -0.753 2.608", "O 0.509 1.562 -0.025", "Si 2.131 1.660 -0.311", "H -2.162 2.243 -1.194", "H -0.120 -2.741 -0.749", "H 0.766 -1.879 -2.837", "H -1.598 -2.378 -2.639", "H -0.802 -2.225 2.562", "H 0.788 -0.408 2.813", "H -1.459 -0.191 3.706", "H 2.403 2.894 -1.083", "H 2.575 0.473 -1.080", "H 2.839 1.712 0.989"], "the reactants' complex": ["Si -1.372 1.672 -3.489", "O -0.277 1.064 -2.421", "Si 0.087 0.611 -0.903", "O -0.399 -0.921 -0.694", "Si -0.848 -2.371 -1.327", "O -0.648 1.573 0.167", "Si -1.936 2.409 0.758", "O 1.697 0.696 -0.699", "F 2.598 2.089 1.219", "F -2.353 -0.587 2.109", "F 1.370 1.471 3.048", "O 2.986 -1.713 -0.324", "O -0.061 -0.775 2.867", "O 1.297 -2.720 1.574", "H -2.325 2.557 -2.774", "H -0.641 2.445 -4.518", "H -2.112 0.559 -4.129", "H 0.354 -3.152 -1.702", "H -1.626 -3.104 -0.303", "H -1.686 -2.151 -2.531", "H -3.206 1.783 0.323", "H -1.849 2.442 2.234", "H -1.876 3.795 0.233", "H 2.067 1.272 0.039", "H 1.839 -3.220 2.203", "H 1.960 1.776 2.175", "H 2.556 -0.848 -0.524", "H 2.917 -2.222 -1.146", "H 0.467 0.059 2.879", "H 0.468 -1.450 2.366", "H 1.933 -2.390 0.889", "H -1.384 -0.647 2.398"], "saddle 1": ["Si -1.713 2.320 2.162", "O -0.860 1.853 0.826", "Si -0.453 0.464 0.080", "O -1.551 -0.306 -0.839", "Si -2.764 -1.410 -0.637", "O 0.745 -0.415 0.754", "Si 0.950 -1.378 2.082", "O 0.421 1.148 -1.230", "F 1.078 -0.219 -3.019", "F -2.882 -1.453 3.414", "F -1.619 -0.412 1.702", "O 3.678 0.490 -2.602", "O 0.570 -2.771 -2.173", "O 2.731 2.290 -0.766", "H -3.142 1.945 2.061", "H -1.120 1.792 3.411", "H -1.619 3.801 2.188", "H -3.200 -1.774 -2.008", "H -3.919 -0.826 0.081", "H -2.288 -2.632 0.048", "H 2.383 -1.764 2.068", "H 0.674 -0.651 3.341", "H 0.135 -2.611 2.000", "H 1.249 1.673 -1.000", "H -2.350 -1.016 2.693", "H 0.722 0.453 -2.150", "H 2.785 0.173 -2.866", "H 4.067 0.852 -3.413", "H 3.202 1.735 -1.438", "H 0.523 -2.700 -1.209", "H 0.758 -1.856 -2.476", "H 2.810 3.203 -1.082"], "intermediate 1": ["Si -0.165 2.620 2.702", "O 0.342 1.666 1.456", "Si -0.330 1.149 0.039", "O -1.237 -0.251 0.043", "Si -2.881 -0.475 -0.012", "O -0.039 1.872 -1.418", "Si -0.816 3.004 -2.331", "O 1.216 0.175 -0.235", "F 3.695 -2.724 0.577", "F -1.744 2.116 0.292", "F 2.305 -1.182 1.627", "O 1.230 -1.428 -2.287", "O 1.442 -3.694 -0.809", "O -0.027 -2.530 1.252", "H -0.403 4.012 2.250", "H -1.402 2.081 3.318", "H 0.920 2.617 3.711", "H -3.533 -0.006 1.232", "H -3.082 -1.938 -0.142", "H -3.471 0.209 -1.185", "H -0.889 4.305 -1.623", "H -2.184 2.559 -2.689", "H -0.021 3.172 -3.571", "H 1.220 -0.430 -1.049", "H 2.324 -3.521 -0.423", "H 3.097 -2.025 1.058", "H 1.628 -0.329 0.534", "H 1.276 -2.314 -1.836", "H 0.827 -3.392 -0.097", "H 0.373 -1.415 -2.740", "H 0.803 -2.111 1.568", "H -0.475 -1.792 0.791"], "saddle 2": ["Si 0.039 2.490 -2.648", "O -1.099 2.050 -1.535", "Si -1.296 1.286 -0.120", "O -1.537 -0.330 -0.145", "Si -2.409 -1.459 -0.987", "O -0.581 1.867 1.214", "Si -0.936 2.332 2.756", "O 0.893 0.664 -0.543", "F 2.238 -0.040 1.674", "F -2.848 1.768 0.176", "F 3.661 -1.737 1.035", "O 0.947 -1.696 -1.914", "O 1.427 -3.230 0.310", "O -0.003 -1.516 2.025", "H -0.671 3.339 -3.636", "H 1.122 3.282 -2.023", "H 0.594 1.308 -3.344", "H -3.834 -1.385 -0.586", "H -1.860 -2.787 -0.644", "H -2.294 -1.201 -2.441", "H -1.893 1.381 3.369", "H -1.523 3.693 2.749", "H 0.330 2.339 3.522", "H 0.934 -0.175 -1.068", "H 2.310 -2.868 0.529", "H 3.024 -0.937 1.336", "H 1.387 0.468 0.288", "H 1.119 -2.318 -1.161", "H 0.833 -2.754 0.937", "H 1.725 -1.776 -2.486", "H 0.793 -0.936 2.007", "H -0.592 -1.121 1.356"], "the products' complex": ["Si 1.894 0.408 2.346", "O 1.630 0.395 0.709", "Si 1.120 -0.836 -0.310", "O 2.210 -1.947 -0.889", "Si 2.772 -3.392 -0.335", "O -0.506 -0.966 -0.682", "Si -1.746 -1.754 0.080", "O 0.531 2.831 -0.008", "F -0.020 3.172 -2.306", "F 0.851 -1.851 1.107", "F 1.361 0.160 -1.653", "O -3.431 1.662 -0.734", "O -1.713 2.195 1.307", "O -1.548 0.869 -2.542", "H 2.884 -0.619 2.746", "H 2.441 1.751 2.656", "H 0.634 0.223 3.104", "H 3.473 -3.247 0.963", "H 1.682 -4.389 -0.197", "H 3.741 -3.887 -1.344", "H -1.985 -1.206 1.436", "H -1.500 -3.213 0.160", "H -2.952 -1.520 -0.749", "H 0.232 3.021 -1.301", "H -1.545 1.381 1.805", "H -0.984 1.669 -2.568", "H -0.315 2.632 0.487", "H -2.375 1.944 0.612", "H 1.060 2.006 0.098", "H -4.038 0.921 -0.589", "H -1.057 0.238 -1.972", "H -2.802 1.348 -1.435"], "saddle 3": ["Si -0.842 1.178 -3.636", "O -0.179 0.514 -2.294", "Si -0.414 0.640 -0.643", "O -0.958 -0.871 -0.309", "Si -1.217 -2.221 -1.217", "O -1.521 1.840 -0.599", "Si -2.422 2.664 0.511", "O 1.136 0.972 -0.213", "F 2.322 1.777 2.063", "F -0.724 0.820 1.592", "F 2.205 0.280 3.803", "O 2.706 -1.285 -0.556", "O 0.253 -0.965 2.838", "O 1.268 -2.741 1.235", "H -2.313 0.974 -3.669", "H -0.564 2.635 -3.710", "H -0.239 0.512 -4.816", "H 0.036 -2.693 -1.853", "H -1.738 -3.270 -0.311", "H -2.223 -1.951 -2.275", "H -3.337 1.777 1.264", "H -1.586 3.467 1.432", "H -3.252 3.602 -0.288", "H 1.362 1.233 0.707", "H 1.881 -3.320 1.713", "H 2.285 1.092 2.887", "H 2.214 -0.433 -0.505", "H 2.570 -1.596 -1.464", "H 1.049 -0.522 3.291", "H 0.635 -1.664 2.204", "H 1.823 -2.264 0.564", "H -0.216 -0.179 2.254"], "intermediate 2": ["Si 1.130 0.456 -3.155", "O -0.260 0.226 -2.307", "Si -0.655 0.115 -0.689", "O -0.549 -1.369 0.097", "Si -1.681 -2.576 0.182", "O -2.340 -0.116 -1.057", "Si -3.171 -0.108 -2.463", "O -0.974 1.480 0.252", "F 3.549 -0.877 2.338", "F 1.923 2.741 2.905", "F 1.038 0.375 -0.295", "O 0.779 -1.187 2.573", "O 3.147 1.154 1.124", "O -0.002 1.378 2.767", "H 1.756 1.764 -2.841", "H 2.111 -0.629 -2.906", "H 0.761 0.440 -4.592", "H -2.108 -3.032 -1.161", "H -2.863 -2.182 0.983", "H -1.005 -3.705 0.870", "H -3.083 1.201 -3.163", "H -2.726 -1.170 -3.402", "H -4.600 -0.358 -2.139", "H -1.920 1.688 0.274", "H 1.029 2.127 2.854", "H 2.369 0.929 0.561", "H 1.755 -1.193 2.507", "H 0.454 -1.307 1.654", "H 3.408 0.009 1.818", "H 2.801 1.814 1.772", "H -0.381 1.484 1.852", "H 0.307 0.426 2.790"], "saddle 4": ["Si 2.869 -0.092 1.697", "O 1.367 0.272 1.175", "Si 0.693 0.528 -0.395", "O 0.063 2.016 0.011", "Si 0.153 2.860 1.425", "O 2.182 0.408 -1.133", "Si 2.749 0.472 -2.675", "O -0.296 -0.858 -0.202", "F -2.910 -2.887 2.283", "F -0.050 0.689 -1.971", "F -3.993 -2.253 0.373", "O -2.681 1.002 -2.484", "O -0.353 -2.217 2.026", "O -2.314 -1.442 -1.400", "H 3.854 0.979 1.395", "H 2.805 -0.250 3.174", "H 3.375 -1.366 1.121", "H -0.553 4.144 1.185", "H -0.526 2.155 2.539", "H 1.552 3.162 1.811", "H 2.197 -0.626 -3.506", "H 4.222 0.317 -2.598", "H 2.440 1.774 -3.316", "H -0.271 -1.348 0.683", "H -2.991 -1.741 -0.724", "H -3.447 -2.580 1.357", "H -1.718 1.097 -2.317", "H -3.105 1.648 -1.898", "H -0.112 -1.662 2.784", "H -1.297 -2.471 2.175", "H -1.262 -1.136 -0.801", "H -2.644 -0.592 -1.797"]}, "run_times": ["search by a learned potential (OrbMol-v2) plus a model of solvation (32 atoms): 820 s on 32 vCPUs (AMD EPYC).", "convergence of saddles, with the descents to their ends, by B3LYP-D4 in C-PCM water, in PySCF, 4 runs (32 atoms): 977 to 1,256 s each on 16 vCPUs (AMD EPYC, Intel Xeon).", "relaxation of the lowest candidates by B3LYP-D4 in C-PCM water, in PySCF, 5 runs (32 atoms): 533 to 949 s each on 16 vCPUs (AMD EPYC, Intel Xeon).", "vibrations by B3LYP-D4 in C-PCM water, in PySCF, 9 runs (32 atoms): 860 to 1,367 s each on 32 vCPUs (AMD EPYC, Intel Xeon).", "def2-TZVPD single points in PySCF, in four functionals in SMD water, and in ωB97M-V also in C-PCM and a vacuum, 9 runs (32 atoms): 711 to 1,185 s each on 8 vCPUs (AMD EPYC, Intel Xeon).", "search by a learned potential (OrbMol-v2) plus a model of solvation, 4 runs (14 to 18 atoms): 192 to 416 s each on 16 vCPUs (AMD EPYC).", "relaxation of the lowest candidates by B3LYP-D4 in C-PCM water, in PySCF, 2 runs (17 to 18 atoms): 213 to 395 s each on 8 vCPUs (AMD EPYC).", "vibrations by B3LYP-D4 in C-PCM water, in PySCF, 2 runs (17 to 18 atoms): 227 to 315 s each on 16 vCPUs (AMD EPYC).", "relaxation of the lowest candidates by B3LYP-D4 in C-PCM water, in PySCF, 7 runs (2 to 14 atoms): 12 to 152 s each on 4 vCPUs (AMD EPYC).", "vibrations by B3LYP-D4 in C-PCM water, in PySCF, 4 runs (2 to 14 atoms): 7 to 282 s each on 4 vCPUs (AMD EPYC).", "def2-TZVPD single points in PySCF, in four functionals in SMD water, and in ωB97M-V also in C-PCM and a vacuum, 6 runs (2 to 18 atoms): 11 to 286 s each on 4 vCPUs (AMD EPYC).", "search by a learned potential (OrbMol-v2) plus a model of solvation, 2 runs (2 to 3 atoms): 10 to 11 s each on 4 vCPUs (AMD EPYC)."]}